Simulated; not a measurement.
{"formula": "CdZn4Se5", "space_group": "R3m", "property": "point defect", "of": {"defect": "Li on Zn's site", "site": ["Zn", "3a", 0, 0, 0.4018]}, "method": {"name": "r²SCAN supercell at one k-point, searched from several starting structures in PBEsol, corrected for its size, and set against HSE06's band edges", "program": "VASP 6.6.1, with our DFT code for the band edges and the permittivity, and pydefect 0.10.1 for the correction", "known_error": "Twenty-four acceptors' levels were 0.26 eV from measured ones on average, and mostly too deep; formation energies were 0.5 eV off for Schottky and Frenkel pairs, nearly all in halides, and a like calculation of neutral oxygen vacancies was 0.8 eV off."}, "notes": ["Only the nearest neighbours are listed, so longer bonds may be left out.", "The remaining notes are on the crystal's structure and ground state.", "The gap in r²SCAN is typically 20 to 30% too narrow, by our tests."], "caution": "The crystal's structure or ground state is in some doubt; see the notes after the results.", "values": {"host_band_gap_eV": 1.91, "stable_charges": [0, -1], "transition_levels": [{"charges": "0/-1", "above_valence_band_eV": 0.12, "below_conduction_band_eV": 1.79, "kind": "shallow acceptor"}], "formation_energy_with_fermi_level_at_valence_band_top_eV": {"+1": 1.42, "0": 0.71, "-1": 0.83}, "formation_energy_with_fermi_level_in_mid_gap_eV": -0.12, "growth_for_these_energies": {"favours_the_defect": "most", "chemical_potentials_from_elements_at_0_K_eV": {"Li": -2.14, "Zn": -1.7}, "in_equilibrium_with": ["the phases into which the crystal would decompose, in its place", "elemental Se", "solid ZnSe from the Materials Project", "solid Li₂Se from the Materials Project"]}}, "structure": {"cell": {"a": 4.061, "c": 50.14}, "sites": [["Cd", "3a", 0, 0, 0], ["Zn", "3a", 0, 0, 0.1979], ["Zn", "3a", 0, 0, 0.4018], ["Zn", "3a", 0, 0, 0.5958], ["Zn", "3a", 0, 0, 0.7998], ["Se", "3a", 0, 0, 0.0526], ["Se", "3a", 0, 0, 0.2468], ["Se", "3a", 0, 0, 0.4507], ["Se", "3a", 0, 0, 0.6445], ["Se", "3a", 0, 0, 0.8487]], "relaxed_in": "r²SCAN", "starting_structure": "a calculated one from the Alexandria database"}, "ground_state": {"method": "r²SCAN", "program": "our DFT code", "energy_above_hull_meV_per_atom": 17, "magnetic_order": "none"}, "notes_on_the_results": {"notes": ["Charges from +1 to −1 were calculated, in a supercell of 70 atoms whose images lie 10.7 Å apart. There, at one mean-value k-point, away from Γ, VASP relaxed eleven defect structures with PBEsol, and then, with r²SCAN, the best at each charge that the defect held. A relaxation stops, often at its first step in the second functional, once it is predicted to gain under 4 meV more in the first or 8 meV in the second, and that gain is counted. One that runs out of steps may have up to 50 meV left. The size correction (after Kumagai and Oba) uses a static permittivity of 9.6 to 9.8 by axis. Of three sites it is on the one that is lowest at a charge of −1, by 0.04 and 0.06 eV in PBEsol. Its other charges were started only there, and on another site its levels may differ. Of the four sites that Zn has, only three were calculated.", "Aligned by the mean electrostatic potential, HSE06's valence-band top lies 0.30 eV below r²SCAN's, and its conduction-band bottom 0.22 eV above r²SCAN's, whose gap is 1.39 eV with the supercell's settings. Unless it is said below, a deep level stays put while those edges move, so its depth changes by that edge's shift.", "The level (0/−1) is shallow: no deeper state of its hole was found by a search that began in PBEsol, and a hydrogen-like model with a calculated band mass of 0.85 free-electron masses binds it by roughly 0.12 eV. No positive state was found to be stable in the gap (though the crossing (+1/−1) lies only 0.29 eV inside the valence band).", "At a charge of −1, it has 4 Se at 2.49 to 2.52 Å, where Zn had 4 Se at 2.47 Å.", "At a charge of +1 it or the atoms near it can rearrange, but the best such structure that was found misses being stable by 0.70 eV where it comes nearest: it has 4 Se at 2.40 to 2.55 Å, where Zn had 4 Se at 2.47 Å, and lies 0.5 Å off the site, and 2 Se atoms have moved 0.8 Å off their sites, and two Se have formed a bond of 2.44 Å.", "These energies put the crystal 17 meV per atom above its competing phases of other formulas, which is within the functional's error, so it is taken as level with them, which narrows the chemical potentials' range or fixes them.", "With the Fermi level less than 1.07 eV below the conduction-band bottom its energy is below zero, so it would form until it had pushed the Fermi level back.", "The remaining notes are on the crystal's structure and ground state.", "Another structure of this formula, one from the Materials Project in space group I-4m2, lies 8 meV per atom below the crystal."]}, "run_times": {"this_property": ["Our DFT code, r²SCAN single point (10 atoms, 49 k-points): 9 s on 4 vCPUs (AMD EPYC).", "Our DFT code, HSE06 single point (10 atoms, 100 k-points): 84 s on 16 vCPUs (AMD EPYC).", "Our DFT code, r²SCAN single point with band energies (10 atoms, 100 k-points, bands at 4 k-points): 11 s on 4 vCPUs (AMD EPYC).", "Our DFT code, r²SCAN DFPT Γ-point phonons, permittivity and Born charges with their ground state (10 atoms, 121 k-points, further k-points of its own for the field's response): 79 s on 16 vCPUs (AMD EPYC).", "pydefect, finite-size charge corrections, 11 runs: 2 to 3 s each on 4 vCPUs (AMD EPYC), summing to 26 s.", "Its runs, timed or not, include those on the perfect crystal, and any on an element, but not those behind its hull of competing phases."]}}